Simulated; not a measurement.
{"formula": "CrPd12In3", "space_group": "P4/mmm", "property": "altermagnetism and spin splitting", "method": {"name": "r²SCAN", "program": "dft", "known_error": "Its classing of a given order agreed with a second analysis for all 137 antiferromagnets in our tests, so it is as sure as the calculated order and structure."}, "notes": ["In the calculated order, spins are opposed in all of the Cr–Cr pairs at 3.97 Å and in none at 5.62 Å. The real crystal's pattern can be another.", "The remaining notes are on the crystal's structure and ground state.", "r²SCAN puts the magnetic metals Cr, Fe and Co too low in energy beside many of their compounds, so one that has been made can seem unstable, most of all where that element is among its competing phases.", "r²SCAN can give a metal moments that are too large, or that the real one lacks, and can choose the wrong order."], "structure": {"cell": {"a": 3.97, "c": 15.89}, "sites": [["Cr", "1a", 0, 0, 0], ["Pd", "1c", 0.5, 0.5, 0], ["Pd", "1d", 0.5, 0.5, 0.5], ["Pd", "2h", 0.5, 0.5, 0.2446], ["Pd", "4i", 0, 0.5, 0.1186], ["Pd", "4i", 0, 0.5, 0.3727], ["In", "1b", 0, 0, 0.5], ["In", "2g", 0, 0, 0.247]], "relaxed_in": "r²SCAN", "starting_structure": "a calculated one from the Alexandria database"}, "values": {"is_altermagnet": false, "largest_spin_moment_within_a_sphere_μB": 3.33}, "ground_state": {"method": "r²SCAN", "program": "dft", "energy_above_hull_meV_per_atom": 21, "magnetic_order": "antiferromagnetic"}, "notes_on_the_results": {"notes": ["It isn't an altermagnet, since a translation takes one spin's atoms to the other's, which makes the two spins' bands the same at every k-point. None of the orders that were searched is one."]}}